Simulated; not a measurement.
{"formula": "CsLiF2", "space_group": "C2/c", "property": "large polarons", "method": {"name": "r²SCAN, by Fröhlich's model and Feynman's solution of it, from the band masses, the Born charges and the vibrations at Γ", "program": "dft", "known_error": "In our tests on six simple semiconductors and halides, the electrons' coupling lay within 20% of the value that follows from measurements in five (listed by Devreese, arXiv:cond-mat/0004497) and was half of it in CuCl (whose measured phonon we took from memory), and holes, edges of d or f bands and compounds of Pb, Bi or Po weren't tested."}, "notes": ["Masses are in electron masses, at the polar phonons' energy from each band edge, and α is the Fröhlich coupling. The model leaves out short-range forces, which can trap a carrier whatever its α.", "Here k is in the reciprocal vectors of the cell that is given.", "The remaining notes are on the crystal's structure and ground state.", "The gap of a halide in r²SCAN is typically 25 to 35% too narrow, by our tests."], "caution": "Some of these results are doubtful; see the notes after them.", "values": {"electron_frohlich_coupling": 5.07, "electron_polaron_binding_meV": 170, "electron_polaron_mass_m_e": 2.0, "hole_frohlich_coupling": null, "hole_polaron_binding_meV": null, "hole_polaron_mass_m_e": null, "mean_longitudinal_polar_phonon_meV": 31}, "structure": {"cell": {"a": 5.999, "b": 11.65, "c": 8.116, "beta": 93.58}, "sites": [["Cs", "8f", 0.239, 0.0919, 0.4305], ["Li", "8f", 0.2466, 0.2005, 0.8613], ["F", "4e", 0, 0.3219, 0.25], ["F", "4e", 0, 0.8637, 0.25], ["F", "8f", 0.2264, 0.356, 0.9231]], "relaxed_in": "r²SCAN", "starting_structure": "a measured one from the Crystallography Open Database"}, "ground_state": {"method": "r²SCAN", "program": "dft", "energy_above_hull_meV_per_atom": 0, "magnetic_order": "none"}, "notes_on_the_results": {"notes": ["ε∞ is 2.21 and ε₀ is 7.91, and 1/ε∞ − 1/ε₀, as a mean over directions, is 0.326. The longitudinal polar modes that screen most lie between 18 and 72 meV. One mean stands for them only roughly.", "Electrons, at Γ: the conductivity mass is 0.50, and α uses ⟨√m⟩² = 0.50. Summed over the polar modes, α is 5.07, and with a mean phonon of 31 meV the length √(ħ/2mω) is 15.6 Å. The polaron is bound by 170 meV, and its mass is 2.0.", "Holes, at a point near k = (0.21, 0.88, 0.04): the conductivity mass is 5.0, and α uses ⟨√m⟩² = 7.3. Summed over the polar modes, α is 19.47, and with a mean phonon of 31 meV the length √(ħ/2mω) is 4.1 Å. The polaron is bound by 1330 meV, and its mass is 38000. With the band's anisotropy, the coupling is taken to add to the polaron's mass as α = 25.29 would in a round band. By direction and band, the masses run from about 2.1 to 22 or more, so one mass stands for them only roughly. The polaron's binding and mass are unsure, since so strongly coupled a carrier may well trap itself and hop, which a large polaron's model doesn't describe. None of these numbers for the holes counts as a value, since in r²SCAN another valley at a point near k = (0.06, 1, 0.47), or a flat stretch of the band, lies within 0.05 eV of their edge, and the model leaves that out."]}, "run_times": {"this_property": ["r²SCAN DFPT Γ-point phonons, permittivity and Born charges with their ground state (16 atoms, 45 k-points, further k-points of its own for the field's response): 27 s on 16 vCPUs (AMD EPYC).", "r²SCAN single point with band energies, 2 runs (16 atoms, 45 k-points): 10 s (bands at 105 k-points) and 19 s (bands at 392 k-points) on 16 vCPUs (AMD EPYC).", "r²SCAN single point with band energies, 2 runs (16 atoms, 45 k-points): 9 s (bands at 6 k-points) and 11 s (bands at 8 k-points) on 4 vCPUs (AMD EPYC).", "Together these used 16 vCPU-minutes."]}}